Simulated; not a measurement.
{"material": "amorphous Si₇₅Al₁₅Zr₁₀ oxide", "family": "silicate glasses and oxynitrides", "design": {"base": "Si", "second": "Al", "second_percent": 15, "third": "Zr", "third_percent": 10, "fourth": null, "fourth_percent": 0, "nitrogen": 0}, "nominal_atomic_percent": {"Al": 5.13, "O": 65.81, "Si": 25.64, "Zr": 3.42}, "method": "One cell of this glass, which learned potentials quenched from the melt and DFT then relaxed. One cell's values scatter about the glass's. Springs kept the hot anions from pairing. So fast a quench leaves more disorder than a real glass has, and the composition may really crystallise or unmix. VASP then calculated the cells in r²SCAN+rVV10 at one k-point, without spin. A cell counts as relaxed if no force is over 0.15 eV/Å. A learned potential proposes how the ions follow a strain or a field, and directions in which it slides are pinned. That can leave one cell's modulus a fifth too high. The moduli are Voigt's averages, an upper bound. Neighbours are counted within 1.32 times the cation's usual distance to its three nearest anions, and their means are over the cations. The mean bond length averages each kind of bond's median. The formation energy is from the elements' crystals and molecules, whose runs had their own cutoff and k-meshes, with no correction. The electrons' responses are plain r²SCAN's. The spectrum is of independent electrons on a finer mesh, with the empty bands raised by HSE06's shift. Tauc's line is fitted where α is 30,000 to 200,000 per cm, and no gap is given where it ends well below the cells' lowest transitions. The index is at 633 nm, from ε∞ in a finite field, with that spectrum's dispersion.", "check_against_measurements": {"summary": "Against measurements on dense films and bulk glasses of oxides and oxynitrides, this method's mean error, and its root-mean-square error in a change, were: density 1% low and 5% (45 cases); Young's modulus 18% low and 21% (29 cases); index 1% high and 3% (34 cases); dielectric constant κ 3% low and 37% (76 cases); Tauc gap 13% low and 23% (31 cases, and 1 with no value). Over amorphous materials of all sorts, they were 1% high and 2% for 50 bond lengths, and 1% high and 13% for 53 coordination numbers. No formation energy or thermal conductivity was compared.", "properties": {"density": {"bar": "met", "least_change_taken_as_resolved": "12%"}, "Young's modulus": {"bar": "missed, with an error in a change of 21% (23% among films), against a bar of 11% and 64% for predicting no change", "least_change_taken_as_resolved": "26%"}, "refractive index": {"bar": "missed, with an error in a change of 4.1% among films, against a bar of 3.5% and 19% for predicting no change", "least_change_taken_as_resolved": "7%"}, "dielectric constant κ": {"bar": "missed, with an error in a change of 37% (45% among films), against a bar of 15% and 90% for predicting no change", "least_change_taken_as_resolved": "45%"}, "Tauc gap": {"bar": "missed, with an error in a change of 23%, against a bar of 9% and 39% for predicting no change", "least_change_taken_as_resolved": "26%"}, "mean bond length": {"bar": "missed, with an error in a change of 2.7% among films, against a bar of 2% and 22% for predicting no change", "least_change_taken_as_resolved": "4%"}, "mean coordination number": {"bar": "missed, with an error in a change of 13% (15% among films), against a bar of 10% and 69% for predicting no change", "least_change_taken_as_resolved": "17%"}}}, "atoms_in_the_cell": {"Al": 6, "O": 67, "Si": 26, "Zr": 3}, "density_g_per_cm3": 2.558, "youngs_modulus_gpa": 70.317, "mean_coordination": 4.143, "mean_bond_length_angstrom": 1.681, "formation_energy_ev_per_atom": -3.04, "static_dielectric_constant": 5.087, "refractive_index": 1.545, "bulk_modulus_gpa": 52.187, "shear_modulus_gpa": 27.566, "electronic_dielectric_constant": 2.354, "hse06_gap_between_levels_at_gamma_ev": 6.066, "failures": [], "structure_from_the_learned_potential": {"cubic_cell_side_angstrom": 11.344, "positions_angstrom": {"Al": [[8.102, 9.229, 7.482], [8.177, 3.145, 9.264], [0.492, 5.147, 7.922], [3.218, 0.924, 7.421], [5.484, 3.908, 0.219], [1.492, 2.907, 6.097]], "O": [[9.944, 8.835, 8.03], [0.048, 1.604, 9.781], [5.233, 6.989, 2.795], [5.578, 8.191, 5.087], [7.097, 3.615, 0.929], [3.074, 6.92, 9.535], [2.876, 5.655, 2.877], [3.069, 8.847, 4.871], [3.798, 6.896, 0.665], [0.957, 8.997, 6.496], [10.227, 10.062, 2.923], [5.666, 5.006, 10.262], [2.045, 5.759, 7.423], [8.658, 0.113, 4.404], [8.004, 10.958, 7.099], [0.397, 8.559, 1.188], [2.723, 10.891, 6.551], [1.238, 10.509, 4.289], [4.683, 5.609, 7.867], [9.486, 2.869, 8.221], [8.581, 4.459, 10.265], [5.714, 3.97, 5.792], [8.254, 3.226, 3.382], [6.804, 10.594, 10.249], [6.701, 0.786, 2.62], [7.034, 8.155, 11.297], [9.3, 7.451, 10.283], [4.853, 4.622, 1.644], [3.966, 0.721, 8.978], [9.682, 3.778, 1.234], [0.74, 4.083, 9.238], [2.457, 2.372, 10.321], [0.989, 1.743, 4.991], [0.252, 10.824, 8.332], [10.345, 10.542, 6.019], [10.519, 1.911, 2.9], [6.843, 4.016, 8.123], [7.643, 1.734, 10.069], [8.301, 8.412, 5.996], [2.51, 8.995, 11.103], [8.287, 6.029, 0.972], [8.455, 0.042, 0.757], [4.422, 3.199, 8.8], [4.897, 2.307, 11.208], [1.8, 2.154, 7.735], [10.645, 6.331, 8.256], [9.4, 11.152, 9.721], [0.387, 8.211, 9.848], [10.761, 7.318, 3.18], [10.566, 4.564, 3.519], [3.802, 7.887, 7.191], [7.6, 6.935, 3.957], [9.816, 1.576, 6.008], [7.052, 8.584, 8.647], [6.775, 9.208, 2.926], [3.941, 1.984, 6.237], [1.034, 5.904, 4.733], [7.344, 6.008, 6.396], [2.833, 3.976, 5.18], [9.117, 8.463, 1.415], [4.863, 8.719, 10.195], [3.726, 6.333, 5.184], [8.462, 3.746, 6.035], [4.816, 2.748, 3.787], [11.278, 3.85, 6.571], [9.783, 6.292, 5.331], [0.381, 10.612, 10.937]], "Si": [[3.996, 2.039, 9.903], [10.992, 0.061, 9.735], [4.093, 7.856, 5.602], [10.412, 7.605, 9.151], [8.97, 0.141, 5.969], [11.115, 9.763, 7.235], [9.783, 3.06, 6.695], [8.446, 4.485, 0.489], [5.337, 4.502, 8.801], [10.854, 6.023, 4.145], [6.289, 7.86, 3.643], [6.431, 9.03, 10.058], [9.779, 3.33, 2.79], [8.042, 0.26, 10.555], [2.027, 9.881, 5.536], [0.92, 9.102, 11.111], [4.398, 3.131, 5.263], [8.434, 7.484, 0.306], [7.084, 4.44, 6.506], [3.335, 6.541, 7.992], [1.233, 2.59, 9.302], [10.53, 8.619, 2.242], [4.201, 6.052, 1.978], [2.568, 5.518, 4.452], [3.61, 7.87, 10.73], [8.288, 6.932, 5.43]], "Zr": [[6.505, 2.64, 2.721], [8.076, 10.648, 2.551], [11.099, 0.477, 4.183]]}}, "structure_relaxed_by_dft": {"cubic_cell_side_angstrom": 11.326, "positions_angstrom": {"Al": [[8.102, 9.221, 7.446], [8.19, 3.15, 9.235], [0.505, 5.105, 7.894], [3.148, 0.904, 7.468], [5.471, 3.923, 0.254], [1.649, 2.838, 6.123]], "O": [[9.938, 8.816, 8.007], [11.318, 1.594, 9.863], [5.216, 7.037, 2.783], [5.602, 8.196, 5.095], [7.083, 3.613, 0.956], [3.057, 6.899, 9.508], [2.841, 5.759, 2.838], [3.081, 8.819, 4.847], [3.811, 6.935, 0.635], [0.988, 8.987, 6.505], [10.235, 10.029, 2.902], [5.674, 5.003, 10.267], [2.067, 5.705, 7.397], [8.683, 0.114, 4.365], [7.988, 10.941, 7.045], [0.426, 8.486, 1.193], [2.773, 10.874, 6.518], [1.25, 10.474, 4.275], [4.698, 5.596, 7.857], [9.512, 2.868, 8.207], [8.569, 4.455, 10.253], [5.686, 3.899, 5.825], [8.265, 3.194, 3.395], [6.759, 10.601, 10.236], [6.728, 0.763, 2.612], [7.004, 8.162, 11.263], [9.256, 7.41, 10.232], [4.83, 4.664, 1.662], [3.976, 0.729, 8.981], [9.67, 3.797, 1.242], [0.733, 4.074, 9.246], [2.43, 2.344, 10.348], [0.999, 1.738, 5.012], [0.26, 10.809, 8.346], [10.355, 10.535, 6.018], [10.533, 1.897, 2.858], [6.836, 3.986, 8.124], [7.612, 1.748, 10.023], [8.304, 8.377, 5.975], [2.493, 9.011, 11.037], [8.24, 6.032, 0.969], [8.47, 0.079, 0.724], [4.387, 3.211, 8.818], [4.88, 2.327, 11.223], [1.71, 2.064, 7.808], [10.638, 6.3, 8.215], [9.344, 11.113, 9.657], [0.369, 8.169, 9.834], [10.683, 7.283, 3.171], [10.581, 4.534, 3.536], [3.8, 7.868, 7.177], [7.571, 6.873, 3.953], [9.817, 1.581, 5.979], [7.055, 8.592, 8.619], [6.825, 9.191, 2.931], [3.615, 2.146, 6.255], [1.03, 5.966, 4.731], [7.307, 5.978, 6.394], [2.819, 4.027, 5.062], [9.118, 8.464, 1.365], [4.84, 8.728, 10.121], [3.753, 6.323, 5.161], [8.463, 3.728, 6.043], [4.809, 2.658, 3.82], [11.322, 3.827, 6.558], [9.757, 6.24, 5.342], [0.302, 10.556, 10.952]], "Si": [[3.973, 2.042, 9.922], [10.935, 0.048, 9.741], [4.113, 7.845, 5.59], [10.384, 7.568, 9.115], [8.975, 0.148, 5.932], [11.117, 9.751, 7.234], [9.82, 3.06, 6.679], [8.426, 4.486, 0.497], [5.34, 4.492, 8.807], [10.83, 6.005, 4.152], [6.299, 7.857, 3.644], [6.409, 9.035, 10.019], [9.788, 3.318, 2.788], [8.011, 0.274, 10.514], [2.048, 9.858, 5.52], [0.899, 9.064, 11.093], [4.33, 3.167, 5.238], [8.403, 7.477, 0.279], [7.074, 4.404, 6.507], [3.339, 6.514, 7.97], [1.181, 2.564, 9.348], [10.52, 8.581, 2.226], [4.187, 6.108, 1.961], [2.553, 5.573, 4.411], [3.594, 7.884, 10.674], [8.267, 6.89, 5.426]], "Zr": [[6.513, 2.607, 2.741], [8.124, 10.618, 2.512], [11.124, 0.493, 4.166]]}}, "run_times": ["melt and quench on the learned potential PET-MAD-S 1.6 (with VASP's single points, to correct its pressure), 6 runs (97 to 102 atoms): 4,886 to 8,638 s each on 4 vCPUs (AMD EPYC).", "r²SCAN+rVV10 relaxation in VASP, 6 runs (97 to 102 atoms): 337 to 609 s each on 16 vCPUs (AMD EPYC, Intel Xeon).", "r²SCAN response to a field in VASP, 4 runs (97 to 102 atoms): 1,693 to 2,090 s each on 16 vCPUs (AMD EPYC).", "r²SCAN response to a field in VASP (again, by damped steps, as the Born charges had missed their sum rule), 2 runs (100 to 102 atoms): 2,431 to 2,758 s each on 16 vCPUs (AMD EPYC).", "r²SCAN+rVV10 force constants in VASP, 4 runs (97 to 102 atoms): 463 to 826 s each on 16 vCPUs (AMD EPYC).", "r²SCAN+rVV10 elastic constants in VASP, 6 runs (97 to 102 atoms): 742 to 1,256 s each on 16 vCPUs (AMD EPYC, Intel Xeon).", "HSE06 levels in VASP, 4 runs (97 to 102 atoms): 135 to 471 s each on 16 vCPUs (AMD EPYC).", "r²SCAN optical spectrum in VASP, 4 runs (97 to 102 atoms): 472 to 677 s each on 16 vCPUs (AMD EPYC, Intel Xeon)."]}